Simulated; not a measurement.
{"formula": "CoRh2Se6", "space_group": "C2/m", "property": "magnetic ground state among collinear orders", "method": {"name": "r²SCAN", "program": "dft", "known_error": "On metals of V to Ni other than oxides and halides in our tests, it told rightly whether a magnet has a net moment or is an antiferromagnet in 82 of 96, made strong magnets' net moments 14% too large on average, and gave moments to 13 of 22 that have no magnetic order. Its competing phases and elements may have used any of our builds. Put on one zero, their energies agreed within 0.13 meV per atom in nine of ten, but about one magnetic run in fifty ended in another state."}, "notes": ["The moments are spins alone, and a site's is that within a sphere whose radius is about 0.4 of its atom's shortest bond.", "Plain r²SCAN's moments in the antiferromagnetic metals that we tested were about right where the measured ones are large, but 1 to 2 μB too high where those are about 2 μB or less. Plain r²SCAN also gives moments, small or large, to many metals that have no magnetic order.", "Without a U, r²SCAN can turn an insulating sulfide or selenide with moments into a metal, as r²SCAN did GaV₄S₈ in our tests, though most such metals had no gap in HSE06 either."], "caution": "Some of these results are doubtful; see the notes after them.", "structure": {"cell": {"a": 18.401, "b": 3.687, "c": 4.936, "beta": 90.14}, "sites": [["Co", "2a", 0, 0, 0], ["Rh", "4i", 0.3421, 0, 0.4784], ["Se", "4i", 0.1185, 0, 0.8125], ["Se", "4i", 0.2161, 0, 0.2604], ["Se", "4i", 0.4604, 0, 0.7086]], "relaxed_in": "r²SCAN", "starting_structure": "a calculated one from the Open Quantum Materials Database"}, "values": {"magnetic_order": "antiferromagnetic", "kind_of_order_is_decided_in_this_method": false, "net_moment_μB_per_formula_unit": 0.0, "site_moments_μB": {"Co": [0.79, -0.79]}, "list_of_orders": [{"order": "parallel spins", "energy_meV_per_magnetic_atom": 0}, {"order": "the ground state's order (spins opposed in none of the Co–Co pairs at 3.69 Å, none at 4.94 Å and all at 9.38 Å)", "energy_meV_per_magnetic_atom": 1.0}, {"order": "spins opposed in all of the Co–Co pairs at 3.69 Å, all at 4.94 Å and half at 9.38 Å", "energy_meV_per_magnetic_atom": 15.7}, {"order": "spins opposed in none of the Co–Co pairs at 3.69 Å, half at 4.94 Å and all at 9.38 Å", "energy_meV_per_magnetic_atom": 16.8}]}, "ground_state": {"method": "r²SCAN", "program": "dft", "energy_above_hull_meV_per_atom": 21}, "notes_on_the_results": {"notes": ["By their coarse meshes of k-points, the list's energies can be several meV off.", "The magnetic order is undecided, since the lowest states are too close to rank with confidence. One of them has a net moment of 0.6 μB per formula unit, and the values are for another. Spins are parallel out to 8.87 Å, and opposed in all of the Co–Co pairs at 9.38 Å and in none at 9.87 Å. The spins form alternating (100) layers, 9.2 Å apart.", "This is the lowest state found from 14 collinear starts. The list's distances and energies, per Co, are from rougher runs with fewer k-points, on the structure relaxed from parallel spins. With the full k-points, and relaxed only where that promised a gain, this state lies 0.5 meV per Co below parallel spins. Relaxing this order promised next to no gain, so its structure is the one to which the parallel start relaxed. The list leaves out further states, from +19.8 up."]}}